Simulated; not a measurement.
{"formula": "LaNb2Ge2", "space_group": "I4/mmm", "property": "relaxed structure and formation energy", "method": {"name": "r²SCAN", "program": "dft", "known_error": "On alloys and other crystals with few anions or none in our tests, it missed measured formation enthalpies by 0.05 eV per atom and volumes by 1.5% on average. Its competing phases and elements may have used one too. Put on one zero, their energies agreed within 0.13 meV per atom in nine of ten, but about one magnetic run in fifty ended in another state."}, "notes": ["A learned potential took the relaxation's first steps, and DFT finished it. No distortion of lower symmetry was looked for, except any that an order of spins or orbitals brings, so the crystal may be unstable against one.", "The hull is built from a list of measured and predicted phases of these elements, in the same method. Most of those were relaxed by a learned potential and then loosely by DFT, which in a few left the potential's cell as it was.", "In our tests the cohesive energies of 22 transition metals missed by 0.4 eV per atom on average, and a compound carries its elements' errors in proportion.", "The states at the Fermi level are averaged over about 0.1 eV.", "The formation energy is relative to double hcp La, bcc Nb and diamond Ge.", "Our list of phases has no other structure of this formula, so none was compared."], "structure": {"cell": {"a": 4.136, "c": 12.221}, "sites": [["La", "2a", 0, 0, 0], ["Nb", "4d", 0, 0.5, 0.25], ["Ge", "4e", 0, 0, 0.3925]], "relaxed_in": "r²SCAN", "before_relaxation": {"source": "a calculated one from the Alexandria database", "space_group": "I4/mmm", "cell": {"a": 4.141, "c": 12.274}, "sites": [["La", "2a", 0, 0, 0], ["Nb", "4d", 0, 0.5, 0.25], ["Ge", "4e", 0, 0, 0.3931]]}}, "values": {"formation_energy_eV_per_atom": -0.68, "energy_above_hull_meV_per_atom": 23, "cohesive_energy_eV_per_atom": 5.59, "band_gap_eV": 0.0, "states_at_fermi_level_per_eV_per_atom": 0.32, "unenhanced_sommerfeld_coefficient_mJ_per_K2_per_mol_of_atoms": 0.76, "density_g_per_cm3": 7.47, "volume_Å3_per_atom": 20.9, "magnetic_order": "none", "dimensions_of_bonding": 3, "is_polar": false, "nearest_neighbours_Å": {"Ge–Ge": 2.63, "Nb–Ge": 2.7, "La–Ge": 3.21}, "neighbours": {"La": "8 Ge at 3.21 Å and 8 Nb at 3.69 Å", "Nb": "4 Ge at 2.70 Å, 4 Nb at 2.92 Å and 4 La at 3.69 Å", "Ge": "1 Ge at 2.63 Å, 4 Nb at 2.70 Å and 4 La at 3.21 Å"}, "lowest_mixture_of_other_formulas": [{"formula": "Nb5Ge3", "space_group": "I4/mcm", "share_of_atoms": 0.64, "formation_energy_eV_per_atom": -0.555, "structure_is_from": "Alexandria"}, {"formula": "La4Ge3", "space_group": "I-43d", "share_of_atoms": 0.28, "formation_energy_eV_per_atom": -0.974, "structure_is_by_analogy": true}, {"formula": "LaGe", "space_group": "Cmcm", "share_of_atoms": 0.08, "formation_energy_eV_per_atom": -0.942, "structure_is_from": "the Materials Project"}], "energy_above_that_mixture_meV_per_atom": 23}, "notes_on_the_results": {"notes": ["The relaxed crystal is itself among the listed phases, one from Alexandria.", "No lower state came from starting with parallel spins."]}, "run_times": {"relaxation_and_ground_state": ["The learned potential PET-MAD, first guess at the structure, which DFT may not use (5 atoms): 8 s on 4 vCPUs (AMD EPYC).", "r²SCAN single point, 5 runs (5 atoms): from 4 s (288 k-points, light settings) to 13 s (800 k-points) on 4 vCPUs, summing to 35 s.", "r²SCAN relaxation (5 atoms, 400 k-points, 5 steps): 12 s on 4 vCPUs (AMD EPYC).", "r²SCAN single point with band energies (5 atoms, 400 k-points, bands at 184 k-points): 9 s on 4 vCPUs (Intel Xeon 6975P-C).", "Together these used 4.3 vCPU-minutes."]}}